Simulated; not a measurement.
{"formula": "Ba2Al3O6F", "space_group": "P-1", "property": "band gap", "method": {"name": "HSE06, without phonons or spin–orbit coupling, but for the values that name the coupling", "program": "dft"}, "notes": ["HSE06's band edges were sought on its k-mesh, at points where the ground state's bands lie at or near their edges, and where its own levels pointed to a narrower gap. So a place that symmetry doesn't fix is usually taken from those bands, and is only rough.", "Coordinates of k are in the reciprocal axes of the conventional cell."], "values": {"band_gap_eV": 6.05, "gap_type": "indirect", "valence_top_at": "near k = (0.3, 0.19, 0.24)", "conduction_bottom_at": "Γ", "least_direct_gap_eV": 6.15, "least_direct_gap_at": "Γ", "band_gap_with_spin_orbit_eV": 6.05}, "structure": {"cell": {"a": 7.512, "b": 10.818, "c": 10.923, "alpha": 114.02, "beta": 103.08, "gamma": 103.92}, "sites": [["Ba", "2i", 0.1742, 0.4138, 0.368], ["Ba", "2i", 0.1847, 0.347, 0.9568], ["Ba", "2i", 0.232, 0.9895, 0.9988], ["Ba", "2i", 0.246, 0.0494, 0.4159], ["Al", "2i", 0.0403, 0.7541, 0.4609], ["Al", "2i", 0.2814, 0.7064, 0.2434], ["Al", "2i", 0.3366, 0.7213, 0.692], ["Al", "2i", 0.3511, 0.687, 0.9659], ["Al", "2i", 0.3884, 0.0319, 0.7272], ["Al", "2i", 0.4209, 0.4597, 0.7095], ["O", "2i", 0.0877, 0.7318, 0.3046], ["O", "2i", 0.1312, 0.6568, 0.5365], ["O", "2i", 0.1471, 0.9411, 0.5954], ["O", "2i", 0.1967, 0.6527, 0.0574], ["O", "2i", 0.215, 0.3042, 0.5733], ["O", "2i", 0.2511, 0.7314, 0.8334], ["O", "2i", 0.3588, 0.5746, 0.2678], ["O", "2i", 0.4044, 0.532, 0.8802], ["O", "2i", 0.4258, 0.1614, 0.9047], ["O", "2i", 0.448, 0.5915, 0.6506], ["O", "2i", 0.4695, 0.8795, 0.3407], ["O", "2i", 0.4838, 0.9004, 0.7413], ["F", "2i", 0.0303, 0.9502, 0.1569], ["F", "2i", 0.1307, 0.2148, 0.1221]], "relaxed_in": "r²SCAN", "starting_structure": "a guess, made by putting other elements into another crystal's structure, and relaxing or resizing it with learned potentials"}, "ground_state": {"method": "r²SCAN", "program": "dft", "energy_above_hull_meV_per_atom": 2, "band_gap_eV": 5.01, "magnetic_order": "none"}, "notes_on_the_results": {"notes": ["Spin–orbit coupling doesn't change the gap in r²SCAN on this structure, and so is taken not to change HSE06's."], "on_the_method": {"known_error": "In our tests on 19 crystals other than halides to which it gave over 6 eV, HSE06 missed the measured gap, mostly an edge of absorption, by 0.65 eV on average, and was usually too narrow."}}, "run_times": {"this_property": ["HSE06 single point with band energies (48 atoms, 12 k-points, bands at 7 k-points): 41 s on 32 vCPUs (AMD EPYC).", "r²SCAN+SOC single point with band energies (48 atoms, 18 k-points, with a search for the band edges over many further k-points): 70 s on 16 vCPUs (AMD EPYC).", "Together these used 41 vCPU-minutes.", "Of these, the runs added for a study of the band edges with spin–orbit coupling (methods run: r²SCAN+SOC) used 19 vCPU-minutes.", "A calculation may also rest on runs that weren't added for it."]}}